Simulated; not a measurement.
{"formula": "Ga2(HPO3)3", "space_group": "P6_3/m", "property": "band gap", "method": {"name": "HSE06, without phonons or spin–orbit coupling, but for the values that name the coupling", "program": "dft"}, "notes": ["HSE06's band edges were sought on its k-mesh, at points where the ground state's bands lie at or near their edges, and where its own levels pointed to a narrower gap. So a place that symmetry doesn't fix is usually taken from those bands, and is only rough.", "Coordinates of k are in the reciprocal axes of the conventional cell."], "values": {"band_gap_eV": 7.54, "gap_type": "indirect, but nearly direct", "valence_top_at": "near k = (0.11, 0.28, 0)", "conduction_bottom_at": "Γ", "least_direct_gap_eV": 7.55, "least_direct_gap_at": "Γ", "band_gap_with_spin_orbit_eV": 7.54}, "structure": {"cell": {"a": 7.942, "c": 7.253}, "sites": [["Ga", "4f", "1/3", "2/3", 0.0504], ["H", "6h", 0.0262, 0.1829, 0.25], ["P", "6h", 0.3568, 0.0475, 0.25], ["O", "6h", 0.1297, 0.5188, 0.25], ["O", "12i", 0.1642, 0.7317, 0.5739]], "relaxed_in": "r²SCAN", "starting_structure": "a measured one from the Crystallography Open Database"}, "ground_state": {"method": "r²SCAN", "program": "dft", "energy_above_hull_meV_per_atom": 0, "band_gap_eV": 6.35, "magnetic_order": "none"}, "notes_on_the_results": {"notes": ["Spin–orbit coupling doesn't change the gap in r²SCAN on this structure, and so is taken not to change HSE06's."], "on_the_method": {"known_error": "In our tests on 19 crystals other than halides to which it gave over 6 eV, HSE06 missed the measured gap, mostly an edge of absorption, by 0.65 eV on average, and was usually too narrow."}}, "run_times": {"this_property": ["HSE06 single point with band energies (34 atoms, 3×3×3 k-mesh, bands at 5 k-points): 51 s on 16 vCPUs (Intel Xeon).", "r²SCAN+SOC single point with band energies (34 atoms, 36 k-points, with a search for the band edges over many further k-points): 21 s on 16 vCPUs (AMD EPYC).", "Together these used 19 vCPU-minutes.", "Of these, the runs added for a study of the band edges with spin–orbit coupling (methods run: r²SCAN+SOC) used 5.6 vCPU-minutes.", "A calculation may also rest on runs that weren't added for it."]}}